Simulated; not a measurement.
{"formula": "CrTcO4Cl", "space_group": "P-1", "property": "band gap", "method": {"name": "HSE06, without phonons or spin–orbit coupling", "program": "dft", "known_error": "In our tests on 44 magnetic insulators of 3d metals, HSE06 missed the measured gap, mostly an edge of absorption, by 0.7 eV on average, and was usually too wide."}, "notes": ["Whether the gap is direct is judged in the zone of the magnetic cell, which is twice as large as the crystal's primitive cell and folds its bands.", "HSE06 can hold up moments and open a false gap in a compound that is really a metal, as many with one d electron or a mixed valence are.", "An atomic sphere holds only a third to three quarters of a 4d or 5d ion's spin.", "The remaining notes are on the crystal's structure and ground state.", "r²SCAN+U can choose the wrong magnetic order, or give one to a crystal that really has none."], "structure": {"cell": {"a": 5.279, "b": 5.604, "c": 8.094, "alpha": 105.69, "beta": 98.99, "gamma": 105.11}, "sites": [["Cr", "2i", 0.0726, 0.1989, 0.2229], ["Tc", "2i", 0.3017, 0.3457, 0.6707], ["O", "2i", 0.0709, 0.5233, 0.678], ["O", "2i", 0.2106, 0.0586, 0.7254], ["O", "2i", 0.3171, 0.2421, 0.4457], ["O", "2i", 0.3865, 0.4456, 0.1873], ["Cl", "2i", 0.1967, 0.8519, 0.0582]], "relaxed_in": "r²SCAN+U (U = 1 eV on Cr)", "starting_structure": "a calculated one from the Alexandria database"}, "values": {"band_gap_eV": 1.76, "gap_type": "indirect", "least_direct_gap_eV": 1.89, "sizes_of_the_largest_moments_within_atomic_spheres_μB": {"Cr": 2.43, "Tc": 0.4, "O": 0.11}}, "ground_state": {"method": "r²SCAN+U", "program": "dft", "energy_above_hull_meV_per_atom": 78, "band_gap_eV": 0.54, "magnetic_order": "antiferromagnetic"}, "notes_on_the_results": {"notes": ["The remaining notes are on the crystal's structure and ground state.", "The crystal's relaxation began in space group C2/m with 14 atoms in the primitive cell, and didn't keep that symmetry."]}, "run_times": {"this_property": ["HSE06 single point with band energies (28 atoms, 24 k-points, bands at 5 k-points, spin-polarised): 50 s on 32 vCPUs (Intel Xeon)."]}}